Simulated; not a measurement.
{"formula": "C12H12Cu2N8", "space_group": "P2_1/c", "property": "one free layer's structure and bands, and the energy to peel it off the crystal", "method": {"name": "r²SCAN+rVV10, with HSE06 for the gap that is marked so", "program": "dft", "known_error": "In our tests its exfoliation energies lay within the wide scatter of measurements for three crystals and 35% under the one measurement for a fourth, the gaps of 11 monolayers were on average a fifth narrower than tunnelling spectra give on a substrate (which itself narrows them), and the ionisation energies of three dichalcogenides were within 0.15 eV of the usual values on a substrate, so that with the narrow gaps their affinities came out 0.4 to 0.6 eV too large, while wide-gap BN's ionisation energy was 1.5 eV too small. Those tests were all without HSE06."}, "notes": ["Energies are for each Å² that the layer has in the crystal.", "The layer's values leave out spin–orbit coupling.", "The shortest contact between the crystal's layers is H–H.", "The layer was relaxed with about 14 Å of vacuum between its images, keeping its symmetry, and wasn't tested for distortions or unstable vibrations. Its cell is converged to about 0.3% by its stress, with any steps made between relaxations in fixed cells.", "The space group and the ground state are the bulk crystal's, as are the sizes of the errors in the later notes, though their warnings about the method hold for the layer too.", "The remaining notes are on the crystal's structure and ground state.", "The gap in r²SCAN+rVV10 is typically 20 to 30% too narrow, by our tests."], "caution": "Some of these results are doubtful; see the notes after them.", "values": {"exfoliation_energy_meV_per_Å2": 14.4, "exfoliation_energy_meV_per_atom": 50, "layer_band_gap_eV": 1.84, "layer_gap_is_direct": true, "layer_valence_top_at": "Γ", "layer_conduction_bottom_at": "Γ", "layer_band_gap_hse06_eV": 2.98, "layer_ionisation_energy_eV": 4.48, "layer_electron_affinity_eV": 2.64, "layer_magnetic_order": "none", "layer_thickness_between_outermost_nuclei_Å": 6.49, "layer_strain_when_freed_percent": {"least": 5.4, "greatest": 7.9}, "layer_spacing_in_the_crystal_Å": 2.89, "shortest_contact_between_layers_Å": 2.36}, "structure": {"free_layer": {"layer_group_in_its_standard_setting": "p2_1/b11", "cell": {"a": 13.925, "b": 19.227, "gamma": 90.0}, "columns": ["element", "x", "y", "height_Å"], "atoms": [["Cu", 0.1169, 0.6507, -0.05], ["Cu", 0.6169, 0.8493, -0.05], ["Cu", 0.3831, 0.1507, 0.05], ["Cu", 0.8831, 0.3493, 0.05], ["C", 0.051, 0.5666, -2.441], ["C", 0.551, 0.9334, -2.441], ["C", 0.434, 0.0644, -2.392], ["C", 0.934, 0.4356, -2.392], ["C", 0.0236, 0.5308, -1.171], ["C", 0.5236, 0.9692, -1.171], ["C", 0.4692, 0.0298, -1.149], ["C", 0.9692, 0.4702, -1.149], ["C", 0.3326, 0.671, -0.072], ["C", 0.8326, 0.829, -0.072], ["C", 0.477, 0.7278, -0.067], ["C", 0.977, 0.7722, -0.067], ["C", 0.023, 0.2278, 0.067], ["C", 0.523, 0.2722, 0.067], ["C", 0.1674, 0.171, 0.072], ["C", 0.6674, 0.329, 0.072], ["C", 0.0308, 0.5298, 1.149], ["C", 0.5308, 0.9702, 1.149], ["C", 0.4764, 0.0308, 1.171], ["C", 0.9764, 0.4692, 1.171], ["C", 0.066, 0.5644, 2.392], ["C", 0.566, 0.9356, 2.392], ["C", 0.449, 0.0666, 2.441], ["C", 0.949, 0.4334, 2.441], ["N", 0.4249, 0.6725, -0.08], ["N", 0.9249, 0.8275, -0.08], ["N", 0.2496, 0.6619, -0.068], ["N", 0.7496, 0.8381, -0.068], ["N", 0.0327, 0.7268, -0.058], ["N", 0.5327, 0.7732, -0.058], ["N", 0.0536, 0.5604, -0.022], ["N", 0.5536, 0.9396, -0.022], ["N", 0.4464, 0.0604, 0.022], ["N", 0.9464, 0.4396, 0.022], ["N", 0.4673, 0.2268, 0.058], ["N", 0.9673, 0.2732, 0.058], ["N", 0.2504, 0.1619, 0.068], ["N", 0.7504, 0.3381, 0.068], ["N", 0.0751, 0.1725, 0.08], ["N", 0.5751, 0.3275, 0.08], ["H", 0.0644, 0.5298, -3.247], ["H", 0.5644, 0.9702, -3.247], ["H", 0.4142, 0.0268, -3.158], ["H", 0.9142, 0.4732, -3.158], ["H", 0.4889, 0.0987, -2.811], ["H", 0.9889, 0.4013, -2.811], ["H", 0.4943, 0.8978, -2.766], ["H", 0.9943, 0.6022, -2.766], ["H", 0.1158, 0.5975, -2.279], ["H", 0.6158, 0.9025, -2.279], ["H", 0.3712, 0.0963, -2.16], ["H", 0.8712, 0.4037, -2.16], ["H", 0.1288, 0.5963, 2.16], ["H", 0.6288, 0.9037, 2.16], ["H", 0.3842, 0.0975, 2.279], ["H", 0.8842, 0.4025, 2.279], ["H", 0.0057, 0.3978, 2.766], ["H", 0.5057, 0.1022, 2.766], ["H", 0.0111, 0.5987, 2.811], ["H", 0.5111, 0.9013, 2.811], ["H", 0.0858, 0.5268, 3.158], ["H", 0.5858, 0.9732, 3.158], ["H", 0.4356, 0.0298, 3.247], ["H", 0.9356, 0.4702, 3.247]], "relaxed_in": "r²SCAN+rVV10"}, "bulk_crystal": {"cell": {"a": 3.765, "b": 18.238, "c": 9.943, "beta": 94.16}, "sites": [["Cu", "4e", 0.1292, 0.137, 0.2881], ["C", "4e", 0.0928, 0.0074, 0.6337], ["C", "4e", 0.1673, 0.0625, 0.5425], ["C", "4e", 0.1867, 0.0162, 0.7812], ["C", "4e", 0.2035, 0.721, 0.617], ["C", "4e", 0.3493, 0.1318, 0.5881], ["C", "4e", 0.4871, 0.6525, 0.4677], ["N", "4e", 0.0723, 0.055, 0.4096], ["N", "4e", 0.0702, 0.7274, 0.1616], ["N", "4e", 0.3381, 0.6599, 0.5797], ["N", "4e", 0.3732, 0.1388, 0.1305], ["H", "4e", 0.0965, 0.069, 0.8175], ["H", "4e", 0.067, 0.5277, 0.3372], ["H", "4e", 0.1565, 0.173, 0.6165], ["H", "4e", 0.4746, 0.0137, 0.8043], ["H", "4e", 0.4941, 0.1549, 0.5068], ["H", "4e", 0.5327, 0.1226, 0.6763]], "relaxed_in": "r²SCAN+rVV10", "starting_structure": "a measured one from the Crystallography Open Database"}}, "ground_state": {"method": "r²SCAN+rVV10", "program": "dft", "energy_above_hull_meV_per_atom": 226, "magnetic_order": "none"}, "notes_on_the_results": {"notes": ["The layer changes its shape when it's freed, with atoms moving by up to 2.5 Å.", "Where the edges lie is less sure than the gap, since other valleys may come close.", "In HSE06, by the DFT code, at the same positions and without spin–orbit coupling, the layer's gap is 2.98 eV, direct or nearly so. The crystal's gap in HSE06 is 2.97 eV."]}, "run_times": {"this_property": ["r²SCAN+rVV10 single point, 5 runs (68 atoms): from 22 s (40 k-points) to 44 s (4 k-points, cell with vacuum) on 16 vCPUs (AMD EPYC), summing to 2.6 min.", "r²SCAN+rVV10 relaxation in a fixed cell, 10 runs (68 atoms, 4 k-points, cell with vacuum): from 64 s (6 steps) to 3.6 min (21 steps) on 16 vCPUs (AMD EPYC), summing to 17 min.", "r²SCAN+rVV10 single point with band energies, 2 runs (68 atoms, 4 k-points, cell with vacuum): 77 s (bands at 12 k-points) and 2.2 min (bands at 24 k-points) on 16 vCPUs (AMD EPYC).", "HSE06 single point with band energies, 2 runs (68 atoms): 27 s (12 k-points, bands at 2 k-points) and 65 s (2 k-points, bands at 1 k-point, cell with vacuum) on 32 vCPUs (AMD EPYC).", "Together these used 7.0 vCPU-hours."]}}